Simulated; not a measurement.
{"formula": "Mn2HfTaO8", "space_group": "Cmmm", "property": "Bader charges", "method": {"name": "r²SCAN+U (U = 1.7 eV on Mn), with Bader's analysis of the density", "program": "our DFT code", "known_error": "In our tests on over 100 crystals, our DFT code's and VASP's mean charges of an element differed by 0.01 e in the median, and by about 0.3 e at most, in perchlorates, where our DFT code's match a calculation with all the electrons."}, "notes": ["Sites are numbered by element in the order of the structure's list, and are given only where an element's atoms differ by 0.05 e or more.", "A Bader charge is not an oxidation state: in a salt it's usually smaller, and in an alloy it also counts how the atoms share the space.", "Our own script averages the atoms' charges, and gives any maximum of the density on a bond between two like atoms of a non-metal or metalloid to those atoms.", "Electrons between the atoms, as in an electride, count as an atom's unless the density has a maximum there.", "The values leave out spin–orbit coupling.", "The remaining notes are on the crystal's structure and ground state.", "r²SCAN+U can choose the wrong magnetic order, or give one to a crystal that really has none."], "caution": "The crystal's structure or ground state is in some doubt; see the notes after the results.", "structure": {"cell": {"a": 6.535, "b": 6.656, "c": 6.093}, "sites": [["Mn", "4k", 0, 0, 0.2502], ["Hf", "2b", 0.5, 0, 0], ["Ta", "2c", 0.5, 0, 0.5], ["O", "4g", 0.1827, 0, 0], ["O", "4h", 0.1909, 0, 0.5], ["O", "8n", 0, 0.3025, 0.26]], "relaxed_in": "r²SCAN+U (U = 1.7 eV on Mn)", "starting_structure": "a calculated one from the Alexandria database"}, "values": {"mean_charges_e": {"Mn": 1.98, "Hf": 2.72, "Ta": 3.01, "O": -1.21}, "charges_of_unlike_sites_e": {"O1": -1.18, "O2": -1.18, "O3": -1.24}, "mean_basin_volumes_Å3": {"Mn": 7.4, "Hf": 9.8, "Ta": 8.9, "O": 12.4}}, "ground_state": {"method": "r²SCAN+U", "program": "our DFT code", "energy_above_hull_meV_per_atom": 71, "magnetic_order": "antiferromagnetic"}, "notes_on_the_results": {"notes": ["The remaining notes are on the crystal's structure and ground state.", "The ground state's Fermi level lies about 0.7 eV above a gap of about 0.5 eV, with 2 electrons between them for every 24 atoms.", "The crystal comes out as a metal with its U, which suits insulators: a U favours moments, and an order of charges or orbitals that would open a gap can be missed."]}, "run_times": {"this_property": ["Our DFT code, r²SCAN+U single point with Bader charges (24 atoms, 320 k-points, spin-polarised): 61 s on 16 vCPUs (AMD EPYC)."]}}